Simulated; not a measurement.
{"formula": "AgAlO2", "space_group": "P6_3/mmc", "property": "point defect", "of": {"defect": "Cl on O's site"}, "method": {"name": "HSE06 supercell at one k-point, with the atoms held where r²SCAN left them after a search in PBEsol, and corrected for its size", "program": "VASP 6.6.1, with our DFT code for the band gap and the permittivities, and pydefect 0.10.1 for the correction", "known_error": "Twenty donors' levels were 0.13 eV from measured ones on average, but the eight deeper than 0.1 eV were 0.3 off and the worst 1.2."}, "notes": ["Charges from +1 to −1 were calculated, in a supercell of 96 atoms whose images lie 10.0 Å apart. There, at one mean-value k-point, away from Γ, VASP relaxed eight defect structures with PBEsol, and then, with r²SCAN, the best at each charge that the defect held. A relaxation stops, often at its first step in the second functional, once it is predicted to gain under 4 meV more in the first or 8 meV in the second, and that gain is counted. One that runs out of steps may have up to 50 meV left. The size correction (after Kumagai and Oba) uses a static permittivity of 8.1 to 11.0 by axis.", "Only the nearest neighbours are listed, so longer bonds may be left out.", "The remaining notes are on the crystal's structure and ground state.", "r²SCAN puts Cu's and Ag's filled d levels too high, so such a compound's gap is typically 0.8 to 1.5 eV too narrow, and can close."], "caution": "Some of these results are doubtful; see the notes after them.", "structure": {"cell": {"a": 2.88, "c": 12.26}, "sites": [["Ag", "2c", "1/3", "2/3", 0.25], ["Al", "2a", 0, 0, 0], ["O", "4f", "1/3", "2/3", 0.0779]], "relaxed_in": "r²SCAN", "starting_structure": "a measured one from the Crystallography Open Database"}, "values": {"host_band_gap_eV": 2.84, "stable_charges": [1, 0], "further_charges_may_be_stable": true, "transition_levels": [{"charges": "+1/0", "above_valence_band_eV": 2.77, "below_conduction_band_eV": 0.07, "kind": "shallow donor"}]}, "ground_state": {"method": "r²SCAN", "program": "our DFT code", "energy_above_hull_meV_per_atom": 0, "magnetic_order": "none"}, "notes_on_the_results": {"notes": ["VASP then ran HSE06 on two of the defect's structures and on the perfect cell, with the atoms held. Those are the states that were stable in r²SCAN or might become so, and the hybrid hasn't tested any other charge. The valence-band top is the perfect cell's highest level, moved by r²SCAN's step from its k-point to the true top, and the gap of 2.8 eV is HSE06's by our DFT code.", "As the Fermi level rises through the gap, the defect's charge goes from +1 to 0. (+1/0) is shallow: no deeper state of its electron was found, and a hydrogen-like model with a calculated band mass of 0.52 free-electron masses binds it by roughly 0.072 eV. No negative state was found to be stable in the gap.", "Counting from the valence-band top, the study from r²SCAN's energies, in the same gap, has (+1/0) shallow, about 0.072 eV from the conduction-band bottom by a hydrogen-like model.", "At a charge of +1, it has 1 Ag at 2.19 Å and 3 Al at 2.31 Å, where O had 3 Al at 1.92 Å and 1 Ag at 2.11 Å, and lies 0.4 Å off the site.", "In HSE06 some of the charge is in a band at a charge of 0, so that state is left out.", "At a charge of −1 the extra electrons spread widely from each of the search's usual starting structures that settled in PBEsol, whose conduction band lies too low. So four distorted starting structures were relaxed again at a k-point where that band lies 0.59 eV higher. None gave a settled structure with those electrons localised in the gap. A DX centre isn't ruled out.", "These further numbers aren't settled. A state at a charge of 0 isn't counted, since some of the charge is in a band. If it is counted, then by HSE06's own states, at +1 and 0, (+1/0) lies 0.19 eV inside the conduction band. The energy of so spread an electron depends on the cell. At its one k-point, the perfect crystal's lowest empty level lies 0.46 eV above the conduction-band bottom, and the electron gains up to 0.12 eV by exchange with itself.", "A shallow level's depth isn't the hybrid's own, since the model takes its mass and permittivity from the study in r²SCAN. HSE06 often makes so wide a gap too narrow, by a few tenths of an eV or, in the widest, by over 2 eV, so levels may lie further from one edge or both than is given, and one just inside the true gap may be missed."]}, "run_times": {"this_property": ["Our DFT code, r²SCAN single point (8 atoms, 128 k-points): 5 s on 4 vCPUs (AMD EPYC).", "Our DFT code, HSE06 single point with band energies (8 atoms, 128 k-points, bands at 2 k-points): 14 s on 16 vCPUs (AMD EPYC).", "Our DFT code, r²SCAN single point with band energies (8 atoms, 300 k-points, bands at 4 k-points): 5 s on 4 vCPUs (AMD EPYC).", "Our DFT code, r²SCAN DFPT Γ-point phonons, permittivity and Born charges with their ground state (8 atoms, 300 k-points, further k-points of its own for the field's response): 13 s on 16 vCPUs (AMD EPYC).", "pydefect, finite-size charge corrections, 8 runs: 2 to 3 s each on 4 vCPUs, summing to 18 s.", "Its runs, timed or not, include those on the perfect crystal, and the semilocal search for the defect's structures."]}}